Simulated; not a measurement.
{"material": "amorphous SiO₂/largely crystalline HfO₂ with an oxide layer of 75% Po and 25% Ga", "family": "dipole layers between amorphous silica and largely crystalline hafnia", "design": {"dopant": "Po", "codopant": "Ga", "share": 25}, "added_cations_1e14_per_cm2": {"Ga": 1.81, "Po": 5.44}, "method": "Learned potentials made this structure. NEP89 quenched the two films, and PET-MAD relaxed them, and then, with every mass set to 25 u, melted the middle of the stack at 5000 K, held it at 3200 K for 4.5 ps, cooled it to 1400 K in 9 ps and then to 100 K, and relaxed it. r²SCAN at 500 eV (PAW, Γ point, dipole correction) then relaxed it for up to 12 steps, towards 0.12 eV/Å. Atoms tagged 0 stayed where the potentials put them, and those tagged 2 moved as one body. The undoped stacks' and crystalline oxides' values were calculated beforehand in the DFT code, with the same PAW files. A threshold shift is the vacuum step of a blank, which is the same stack with a layer of HfO₂, less this stack's.", "check_against_measurements": "This method missed its check: for six elements, differences between mean shifts were 0.32 V off, where 0.25 was allowed and predicting no change gives 0.44. That supports a large change's direction, and not its size. The other quantities are unchecked. No measured shift was compared for Ga. No measured shift was compared for Po.", "limits": "There is no silicon channel, gate metal or fixed charge, and the layer was put at the interface by hand. The potentials have no explicit long-range electrostatics. PET-MAD's energies favour large dipoles more than r²SCAN's do, so it probably exaggerates differences between layers. The slab's free faces can set its gap. The melt's height is fixed by an assumed volume for each oxide, which the added thickness mostly repeats.", "note": "This is one small glass. Its step scatters from glass to glass by 0.6 to 1.2 V, depending on the layer, so only the mean of many is a prediction. A state's shares are as the DFT code divides it among the atoms, and another division would give other shares.", "zero_of_the_shifts": "The blank only adds HfO₂ to HfO₂, which should shift nothing, yet its vacuum step lies 0.26 ± 0.05 V from that of the stack with no layer, for an unknown cause. So the zero of these shifts is unsure by about that much, and those from the blank were mostly more negative than the measured ones.", "threshold_shift_of_all_cells_V": {"mean": -0.705, "standard_error": 0.066, "cells": 123, "mean_from_the_stack_with_no_layer": -0.446}, "r2SCAN": {"vacuum_step_hafnia_less_silica_eV": 0.29, "slab_gap_eV": 0.316, "highest_filled_state_shares": {"Si": 0.0, "O": 0.96, "Hf": 0.04, "Po": 0.0, "Ga": 0.0}, "lowest_empty_state_shares": {"Si": 0.02, "O": 0.47, "Hf": 0.0, "Po": 0.5, "Ga": 0.0}, "threshold_shift_V": -2.595, "largest_force_left_eV_per_angstrom": 0.407, "dopants": {"Ga": {"effective_coordination_number": 4.92, "oxygen_bond_angstrom": 1.9, "share_of_its_oxygens_on_Si": 0.3, "share_of_its_oxygens_on_Hf": 0.9}, "Po": {"effective_coordination_number": 3.95, "oxygen_bond_angstrom": 2.094, "share_of_its_oxygens_on_Si": 0.74, "share_of_its_oxygens_on_Hf": 0.26}}, "Si_O_Si_bridges": 35, "oxygens_on_one_Si": 26, "O_O_bonds": 0}, "structure_from_the_learned_potentials": {"cell_angstrom": [10.5, 10.5, 30.0], "elements": "Si O Si Si Si O O Si O O Si O O O O O Si O Si O O O O Si O Si Si O O O O Si O O O Si Si Si O O O Si Si Si Si O Si O O O O O O Si O O Si O O O O O O O O O Si O O Si O O Hf Hf O O O O Hf O Hf O O O O O O O Hf O O O O Hf Hf O O O Hf Hf O O Hf Hf O O O Hf O O O O O O O Hf Hf O Hf O O O O O O O O Hf O Hf O Hf Hf O O Hf O Hf O Hf O Hf Hf O O Po O Ga Po O O O Ga O O O Po O O O O Po O Po O Po O", "tags": "00010100000110000111010101100011010000111011011010101100001101001110101121222121112211121121222212212221221122112221221111221112121121122122111111111111111111111111111", "positions_angstrom": [[4.517, 4.554, 6.429], [3.075, 4.313, 7.123], [4.161, 9.939, 6.447], [4.991, 9.611, 11.179], [8.043, 7.101, 6.512], [4.358, 0.427, 10.427], [4.951, 3.144, 5.773], [3.866, 0.668, 8.927], [1.1, 3.578, 8.79], [8.564, 9.489, 8.878], [5.426, 1.963, 6.79], [3.969, 4.881, 16.672], [5.659, 1.962, 13.275], [9.339, 2.092, 8.518], [1.422, 2.11, 6.682], [8.844, 5.83, 5.916], [1.598, 0.598, 7.263], [10.119, 7.26, 13.809], [4.016, 6.751, 10.467], [6.489, 9.3, 10.717], [9.036, 8.365, 6.574], [7.414, 2.019, 10.877], [6.899, 2.22, 7.356], [7.893, 4.014, 15.032], [2.257, 0.732, 8.741], [7.099, 3.661, 19.558], [1.112, 10.212, 12.157], [7.51, 6.721, 8.01], [4.508, 1.939, 8.144], [8.569, 0.456, 6.621], [1.141, 5.507, 11.593], [8.98, 7.192, 12.696], [5.689, 4.797, 7.536], [9.215, 10.161, 17.609], [2.621, 10.382, 6.227], [6.006, 6.187, 8.309], [9.541, 4.578, 6.631], [8.461, 1.982, 7.136], [3.749, 5.7, 11.675], [5.407, 6.162, 9.821], [9.242, 8.242, 11.453], [9.264, 9.726, 7.411], [10.456, 3.441, 16.643], [7.144, 6.98, 14.895], [1.624, 3.633, 7.236], [1.53, 9.239, 13.36], [5.956, 0.341, 13.533], [5.227, 0.574, 5.975], [2.388, 6.363, 13.84], [0.638, 4.596, 6.372], [2.026, 1.069, 12.133], [5.017, 7.252, 7.588], [7.797, 8.17, 15.798], [2.494, 5.337, 12.647], [9.304, 4.631, 8.265], [4.519, 5.859, 5.438], [5.155, 7.275, 5.961], [0.322, 10.137, 7.455], [1.563, 0.38, 15.806], [2.62, 6.825, 9.576], [6.736, 7.377, 5.577], [6.658, 3.276, 15.792], [4.384, 8.617, 5.54], [4.37, 9.854, 8.086], [7.468, 10.47, 13.162], [9.849, 3.625, 10.719], [10.223, 4.629, 11.934], [8.979, 3.137, 6.114], [2.741, 3.788, 13.086], [10.008, 3.449, 9.15], [5.639, 0.083, 15.125], [9.078, 5.762, 11.884], [3.611, 3.002, 23.041], [0.53, 6.886, 18.142], [8.854, 1.591, 22.556], [3.613, 1.629, 24.516], [1.864, 4.119, 22.739], [3.458, 3.506, 20.811], [0.112, 3.005, 23.037], [4.284, 1.024, 19.887], [3.954, 2.696, 18.944], [6.656, 9.826, 17.747], [5.36, 1.591, 22.555], [3.609, 6.889, 24.487], [9.107, 7.572, 18.745], [0.104, 5.84, 20.079], [1.413, 3.549, 15.851], [1.866, 9.376, 22.727], [4.582, 9.409, 19.108], [4.718, 7.755, 18.036], [7.112, 4.45, 24.56], [2.111, 3.411, 18.605], [3.608, 4.447, 24.562], [0.115, 8.259, 23.008], [5.36, 5.597, 24.125], [8.86, 4.116, 22.745], [8.861, 0.407, 20.128], [3.617, 9.685, 24.546], [8.864, 0.335, 24.133], [1.302, 7.847, 14.767], [5.359, 4.117, 22.75], [0.114, 4.45, 24.554], [7.114, 8.256, 23.012], [4.031, 7.023, 16.402], [0.111, 6.889, 24.479], [5.357, 6.844, 22.533], [8.331, 3.031, 18.751], [8.763, 6.507, 20.47], [5.369, 9.374, 22.73], [1.864, 6.849, 22.529], [0.991, 0.583, 19.378], [0.253, 3.155, 20.812], [7.109, 1.631, 24.517], [0.116, 9.687, 24.546], [0.114, 1.63, 24.507], [8.047, 9.359, 19.329], [3.616, 8.257, 23.009], [7.109, 6.89, 24.488], [9.858, 1.948, 19.477], [3.476, 8.86, 20.69], [3.258, 8.649, 15.484], [4.853, 9.986, 12.745], [8.856, 6.846, 22.53], [7.118, 9.686, 24.551], [6.256, 10.038, 20.145], [2.241, 5.874, 18.86], [0.054, 8.464, 20.981], [1.863, 5.597, 24.118], [7.794, 3.772, 13.408], [7.109, 3.003, 23.042], [4.251, 2.105, 16.857], [0.758, 10.19, 17.451], [8.861, 5.597, 24.12], [1.437, 8.625, 18.715], [7.519, 8.059, 20.805], [5.367, 0.335, 24.134], [1.867, 1.593, 22.554], [1.728, 4.533, 20.331], [8.864, 9.374, 22.728], [1.867, 0.335, 24.132], [10.469, 2.064, 17.511], [1.565, 9.544, 20.498], [3.548, 0.141, 15.868], [9.219, 3.323, 15.607], [0.053, 3.874, 13.262], [0.767, 7.506, 10.226], [7.448, 5.129, 20.093], [5.871, 1.137, 20.834], [4.625, 3.373, 15.317], [5.68, 3.592, 18.809], [7.91, 5.605, 15.312], [3.391, 1.698, 14.504], [2.143, 4.761, 17.206], [4.155, 8.254, 10.985], [0.327, 8.417, 16.469], [0.022, 4.874, 17.436], [1.467, 2.259, 13.806], [1.378, 9.339, 10.72], [1.952, 6.54, 16.459], [6.917, 2.656, 20.877], [10.096, 0.235, 12.263], [6.457, 3.281, 11.953], [5.573, 6.812, 15.146], [7.741, 10.158, 16.088], [3.34, 10.302, 17.807], [8.337, 10.245, 11.019], [7.487, 7.291, 13.324]]}, "structure_after_r2SCAN": {"cell_angstrom": [10.5, 10.5, 30.0], "elements": "Si O Si Si Si O O Si O O Si O O O O O Si O Si O O O O Si O Si Si O O O O Si O O O Si Si Si O O O Si Si Si Si O Si O O O O O O Si O O Si O O O O O O O O O Si O O Si O O Hf Hf O O O O Hf O Hf O O O O O O O Hf O O O O Hf Hf O O O Hf Hf O O Hf Hf O O O Hf O O O O O O O Hf Hf O Hf O O O O O O O O Hf O Hf O Hf Hf O O Hf O Hf O Hf O Hf Hf O O Po O Ga Po O O O Ga O O O Po O O O O Po O Po O Po O", "tags": "00010100000110000111010101100011010000111011011010101100001101001110101121222121112211121121222212212221221122112221221111221112121121122122111111111111111111111111111", "positions_angstrom": [[4.517, 4.554, 6.429], [3.075, 4.313, 7.123], [4.161, 9.939, 6.447], [4.953, 9.576, 11.168], [8.043, 7.101, 6.512], [4.338, 0.42, 10.434], [4.951, 3.144, 5.773], [3.866, 0.668, 8.927], [1.1, 3.578, 8.79], [8.564, 9.489, 8.878], [5.426, 1.963, 6.79], [3.988, 4.835, 16.871], [5.65, 1.832, 13.151], [9.339, 2.092, 8.518], [1.422, 2.11, 6.682], [8.844, 5.83, 5.916], [1.598, 0.598, 7.263], [10.153, 7.062, 14.02], [3.989, 6.708, 10.469], [6.441, 9.308, 10.665], [9.036, 8.365, 6.574], [7.595, 1.74, 10.874], [6.899, 2.22, 7.356], [7.954, 3.79, 15.065], [2.257, 0.732, 8.741], [7.187, 3.728, 19.648], [1.109, 10.172, 12.206], [7.51, 6.721, 8.01], [4.508, 1.939, 8.144], [8.569, 0.456, 6.621], [1.078, 5.557, 11.694], [9.046, 7.03, 12.882], [5.689, 4.797, 7.536], [9.251, 10.162, 17.675], [2.621, 10.382, 6.227], [6.006, 6.187, 8.309], [9.541, 4.578, 6.631], [8.461, 1.982, 7.136], [3.747, 5.682, 11.696], [5.389, 6.133, 9.809], [9.465, 8.005, 11.602], [9.264, 9.726, 7.411], [10.537, 3.38, 16.701], [7.147, 6.82, 14.996], [1.624, 3.633, 7.236], [1.354, 9.206, 13.453], [5.961, 0.235, 13.558], [5.227, 0.574, 5.975], [2.427, 6.338, 13.893], [0.638, 4.596, 6.372], [2.095, 0.963, 12.244], [5.017, 7.252, 7.588], [7.777, 7.941, 15.997], [2.519, 5.318, 12.701], [9.304, 4.631, 8.265], [4.519, 5.859, 5.438], [5.155, 7.275, 5.961], [0.322, 10.137, 7.455], [1.647, 0.388, 15.831], [2.569, 6.725, 9.615], [6.736, 7.377, 5.577], [6.717, 3.032, 15.787], [4.384, 8.617, 5.54], [4.37, 9.854, 8.086], [7.486, 10.391, 13.167], [9.826, 3.652, 10.706], [10.224, 4.542, 12.008], [8.979, 3.137, 6.114], [2.78, 3.764, 13.082], [10.008, 3.449, 9.15], [5.676, 0.014, 15.146], [8.991, 5.569, 12.12], [3.636, 3.08, 23.153], [0.539, 6.925, 18.27], [8.879, 1.669, 22.668], [3.638, 1.707, 24.628], [1.888, 4.198, 22.851], [3.539, 3.619, 20.905], [0.137, 3.083, 23.149], [4.375, 1.13, 19.864], [4.054, 2.876, 19.076], [6.678, 9.792, 17.852], [5.384, 1.669, 22.667], [3.634, 6.967, 24.599], [9.139, 7.619, 18.852], [0.146, 5.898, 20.16], [1.494, 3.491, 15.896], [1.891, 9.454, 22.839], [4.636, 9.479, 19.196], [4.738, 7.816, 18.101], [7.136, 4.528, 24.672], [2.148, 3.434, 18.734], [3.633, 4.525, 24.674], [0.139, 8.337, 23.12], [5.384, 5.676, 24.237], [8.884, 4.194, 22.857], [8.916, 0.502, 20.216], [3.642, 9.763, 24.658], [8.889, 0.413, 24.245], [1.338, 7.807, 14.879], [5.384, 4.195, 22.862], [0.138, 4.528, 24.666], [7.139, 8.334, 23.124], [4.058, 6.99, 16.529], [0.135, 6.967, 24.591], [5.382, 6.922, 22.645], [8.439, 3.105, 18.853], [8.809, 6.581, 20.61], [5.393, 9.452, 22.842], [1.888, 6.927, 22.641], [1.031, 0.602, 19.478], [0.309, 3.231, 20.914], [7.133, 1.709, 24.629], [0.14, 9.765, 24.658], [0.138, 1.708, 24.619], [8.108, 9.426, 19.491], [3.64, 8.335, 23.121], [7.133, 6.968, 24.6], [9.947, 2.011, 19.581], [3.513, 8.948, 20.742], [3.316, 8.604, 15.541], [4.864, 9.873, 12.754], [8.88, 6.924, 22.642], [7.143, 9.764, 24.663], [6.298, 10.115, 20.243], [2.262, 5.906, 18.943], [0.036, 8.529, 21.069], [1.888, 5.676, 24.23], [7.924, 3.427, 13.448], [7.133, 3.081, 23.154], [4.32, 2.06, 16.998], [0.835, 10.234, 17.534], [8.886, 5.675, 24.232], [1.423, 8.649, 18.817], [7.545, 8.12, 20.91], [5.391, 0.413, 24.246], [1.892, 1.671, 22.666], [1.762, 4.608, 20.476], [8.888, 9.452, 22.84], [1.892, 0.413, 24.244], [10.558, 2.014, 17.584], [1.579, 9.571, 20.607], [3.616, 0.105, 15.962], [9.32, 3.19, 15.642], [0.144, 3.656, 13.217], [0.72, 7.429, 10.281], [7.534, 5.18, 20.226], [5.888, 1.206, 20.951], [4.678, 3.343, 15.531], [5.806, 3.725, 18.816], [7.881, 5.389, 15.257], [3.538, 1.71, 14.598], [2.127, 4.76, 17.336], [4.111, 8.233, 10.923], [0.371, 8.467, 16.531], [0.077, 4.823, 17.47], [1.62, 2.208, 13.916], [1.44, 9.174, 10.84], [1.983, 6.526, 16.53], [6.927, 2.727, 20.95], [10.129, 0.292, 12.09], [6.646, 3.056, 11.952], [5.573, 6.636, 15.239], [7.791, 9.95, 16.225], [3.308, 10.267, 17.867], [8.305, 10.168, 11.088], [7.538, 7.273, 13.455]]}, "run_times": ["melt and quench of 2 cells with the learned potential PET-MAD, 64 runs (167 atoms): 2,151 to 11,276 s each on 4 vCPUs (AMD EPYC, Intel Xeon).", "r²SCAN relaxation, 127 runs (167 atoms): 520 to 3,984 s each on 16 vCPUs (AMD EPYC, Intel Xeon).", "HSE06 single point, 4 runs (167 atoms): 663 to 1,108 s each on 16 vCPUs (AMD EPYC, Intel Xeon)."]}